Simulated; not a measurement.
{"formula": "La2NiAl", "space_group": "R3m", "property": "orbital make-up of the electronic states", "method": {"name": "r²SCAN, with Löwdin's projections of the states", "program": "our DFT code", "known_error": "In our tests on 61 crystals, our DFT code and VASP agreed within 0.05 eV on a centre and 1 point on a share nine times in ten, but another choice of orbitals often changes a share by 10 to 60% of itself, and typically moves a centre by 0.1 eV, or by 0.3 for an early metal's d and 0.7 for a metal's p."}, "notes": ["Our DFT code projects the states on free atoms' orbitals, made orthogonal by Löwdin's method, and our own script averages over energy, so counts and shares are approximate.", "A shell's centre is the mean energy of the middle 80% of its filled states, over all its element's atoms, and its marks are the means around their 10% and 90% points. Its count includes its share of the bonds, so a formally empty shell has one too.", "Energies are from the Fermi level, and states are counted down to −12 eV, or −17 for La 5d and Al 3p. A shell may have gaps between its marks, so its centre is a mean and needn't be a level. Weight in a distant band can pull a mark far out, and the centre too.", "Densities of states are of both spins, and are converged to about 5%, except beside narrow peaks and in dips. Those at the Fermi level are averaged over about 0.1 eV, so beside a steep edge they take in its tail.", "The rest of the states lies in shells that aren't named, such as most elements' outer s, or in no orbital, as between the atoms. Most metals' empty p shells aren't projected on, so their neighbours' counts and shares take in part of that weight.", "The d shell of La is wide enough to take in part of the neighbours' states, so its weight in the filled states and at the Fermi level can be too high.", "The f shell of La is empty in the free atom, so its count is mixed in from other states, and its weight in the filled states and at the Fermi level depends much on the projection."], "values": {"filled_shells": {"La 5d": {"electrons_per_atom": 2.5, "centre_eV": -1.64, "lower_mark_eV": -4.4, "upper_mark_eV": -0.3}, "La 4f": {"electrons_per_atom": 0.2, "centre_eV": -1.16, "lower_mark_eV": -2.9, "upper_mark_eV": -0.1}, "Ni 3d": {"electrons_per_atom": 8.8, "centre_eV": -1.84, "lower_mark_eV": -2.4, "upper_mark_eV": -1.1}, "Al 3p": {"electrons_per_atom": 2.1, "centre_eV": -1.92, "lower_mark_eV": -4.1, "upper_mark_eV": -0.4}}, "states_at_the_fermi_level_per_eV_per_atom": 1.02, "mean_states_per_eV_per_atom_in_ranges_from_the_fermi_level": {"−1.5 to 0 eV": 0.84, "−0.3 to 0 eV": 0.84, "0 to 0.3 eV": 0.82, "0 to 1.5 eV": 0.93}, "shares_at_the_fermi_level_percent": {"La 5d": 55, "Ni 3d": 14, "Al 3p": 13, "La 4f": 7, "the rest": 11}, "states_at_the_fermi_level_per_eV_per_atom_of_its_element": {"La 5d": 1.12, "La 4f": 0.14, "Ni 3d": 0.58, "Al 3p": 0.54}}, "structure": {"cell": {"a": 4.453, "c": 17.114}, "sites": [["La", "3a", 0, 0, 0], ["La", "3a", 0, 0, 0.2006], ["Ni", "3a", 0, 0, 0.4261], ["Al", "3a", 0, 0, 0.7698]], "relaxed_in": "r²SCAN", "starting_structure": "a calculated one from the Alexandria database"}, "ground_state": {"method": "r²SCAN", "program": "our DFT code", "energy_above_hull_meV_per_atom": 92, "magnetic_order": "none"}, "notes_on_the_results": {"notes": ["Within 1.5 eV of the Fermi level the density of states, per eV and atom and averaged over about 0.1 eV, is highest (1.60) at +1.40 eV. Within 1.5 eV of the Fermi level it is lowest (0.18) at −1.40 eV."]}, "run_times": {"this_property": ["Our DFT code, r²SCAN single point with density of states (4 atoms, 10×10×10 k-mesh, 18×18×18 k-mesh for the density of states): 13 s on 16 vCPUs (AMD EPYC)."]}}